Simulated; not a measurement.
{"formula": "TaV2B4", "space_group": "Immm", "property": "electric field gradients and quadrupole couplings", "method": {"name": "r²SCAN", "program": "dft", "known_error": "In our tests on 74 crystals, 83 quadrupole couplings of various elements lay typically 10% from the measured ones, and within 25% four times in five, though small ones can be far off."}, "notes": ["The gradients are for atoms at rest. Vzz is the tensor's principal value of largest size. A coupling is the size of eQVzz/h, for the isotope's tabulated quadrupole moment Q (Stone, IAEA, INDC(NDS)-0833, 2021). A site's number counts its element's sites in the structure's order.", "Spin–orbit coupling is left out, which can move the gradients at and beside Ta. In our tests it moved some heavy elements' by next to nothing, and Bi's in Bi₂Se₃ by over half."], "caution": "Some of these results are doubtful; see the notes after them.", "values": {"sites": {"Ta": {"Vzz_1e21_V_per_m2": 7.6, "asymmetry": 0.19, "isotope": "181Ta", "quadrupole_coupling_size_MHz": 583, "highest_NQR_line_MHz": 124}, "V": {"Vzz_1e21_V_per_m2": -1.83, "asymmetry": 0.39, "isotope": "51V", "quadrupole_coupling_size_MHz": 2.3, "highest_NQR_line_MHz": 0.485}, "B1": {"Vzz_1e21_V_per_m2": -0.24, "asymmetry": 0.52, "Vzz_axis": "along b", "isotope": "11B", "quadrupole_coupling_size_MHz": 0.235, "highest_NQR_line_MHz": 0.123}, "B2": {"Vzz_1e21_V_per_m2": 0.05, "asymmetry": 0.14, "Vzz_axis": "along a", "isotope": "11B", "quadrupole_coupling_size_MHz": 0.051, "highest_NQR_line_MHz": 0.026}}}, "structure": {"cell": {"a": 3.029, "b": 3.144, "c": 13.351}, "sites": [["Ta", "2a", 0, 0, 0], ["V", "4j", 0.5, 0, 0.1882], ["B", "4i", 0, 0, 0.4308], ["B", "4j", 0.5, 0, 0.3594]], "relaxed_in": "r²SCAN", "starting_structure": "a calculated one from the Alexandria database"}, "ground_state": {"method": "r²SCAN", "program": "dft", "energy_above_hull_meV_per_atom": 10, "magnetic_order": "none"}, "notes_on_the_results": {"notes": ["By Löwdin's projections, B1's p orbital along the axis of Vzz holds 0.95 electrons, and the two across it 0.85 each on average; B2's p orbital along the axis of Vzz holds 0.85 electrons, and the two across it 0.94 each on average. These counts move charge from anions to cations, so they compare only between sites with like neighbours, and to about 0.03 electron. In our tests an imbalance of under 0.2 electron followed the gradient poorly.", "At Ta and V, a coarser mesh of k-points may change the gradient by up to a quarter, or by 0.04 × 10²¹ V/m² where it is small."]}, "run_times": {"this_property": ["r²SCAN single point with electric field gradients, 2 runs (7 atoms): 8 s (3,087 k-points) and 13 s (6,561 k-points) on 16 vCPUs (AMD EPYC).", "r²SCAN single point (7 atoms, 1,600 k-points): 19 s on 4 vCPUs (AMD EPYC).", "Together these used 6.9 vCPU-minutes."]}}